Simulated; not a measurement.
{"film": "amorphous InGaZnO₄", "defect": "one or two trapped holes", "method": "Plane-wave PAW DFT in our DFT code, at the one k-point (¼, ¼, ¼) and at the film's own fixed lattice. r²SCAN found the structures, with the middle of a smooth cutoff at 330 eV in the searches and then at 540 eV. HSE06, DD-PBE0 and HISS are single points at those structures, at 510 eV. DD-PBE0 has 1/ε∞ = 0.276 of exact exchange, by the film's calculated ε∞, and HISS is a double range-separated hybrid. An even number of electrons was relaxed without spin, and then tested for a lower magnetic state in r²SCAN, but not in the hybrids. \"HSE06, relaxed\" is no single point, but has each structure converged again in HSE06. At each charge DFT relaxed starting structures about the site. Where a first round of those gave a form of the wanted sort, with an even number of electrons, a learned potential proposed more. The lowest form of that sort was taken, which needn't be the lowest in the cell. Where hops were searched, it then settled, step by step, into any lower minimum that it reaches with its charge kept, either over less than 0.2 eV or, if that minimum is no hop away, by a way no higher than its lowest hop. The film wasn't annealed about it. No atom comes or goes, and charge 0 is the perfect film. At +2 two O are bonded, as a peroxide. The first starts lay within about 3.5 Å of the chosen O, and were followed wherever they relaxed to. At +1 one hole is trapped, within 4.2 Å of the chosen O, and may lie on other atoms. A single hole counts as trapped if two atoms have at least 0.45 of its spin in r²SCAN, by Hirshfeld's moments. r²SCAN tends to spread a hole, and to distort the film too little about it. It may find none where a hybrid would, and the hybrids' single points may bind one too weakly. That, or a missed form, would make the correlation energy U too low. So a hole was also relaxed in HSE06 directly, with the metals pushed back from one O near the defect, and the spin set there. It began from r²SCAN's lowest minimum, or from the form with no hole, and r²SCAN's starts may include its result. In \"HSE06, relaxed\", levels and comparisons between sites take the lower of the two forms, unless that hole went over 4.2 Å away. Where it's over 0.1 eV the lower, those comparisons leave out the other methods' values that involve this charge, as a film's means always do. They leave out those values in every method where HSE06's hole didn't stay at the defect, and r²SCAN's lies over 0.2 eV above one that spread or went elsewhere. A formation energy has the Fermi level at the same method's conduction edge and has Kumagai and Oba's correction for a charge's images. A level (q/q′) is the Fermi level at which those charges' lowest forms tie. Unless they say otherwise, levels are counted from the same method's conduction edge in the perfect cell, with its atoms at rest, so a positive one is in the band. The valence edge is that cell's highest filled level, and a level under it means that the holes would rather be in the band. Two charges' forms may lie at different places, and what is calculated from both then includes the energy of that move. A site that has no such form, as one that traps nothing, has no value. Two sites that lead to one form count once. Each quantity is over the sites that have it in all the methods shown, if there are at least four, and a method that lacks over a fifth of its sites isn't shown. Any groups are by the metals about the defect's anion, or for a level or a filling about the O that was taken out.", "film's_making": "The film is modelled by 8 cubic, periodic and stoichiometric cells of 168 atoms, with no surface and no hydrogen of their own. A learned potential cooled each from a melt, at 10 K/ps from 1,900 to 700 K, at no pressure. r²SCAN relaxed the cells to zero pressure, though a cube keeps a shear stress of about 1 GPa, and aged them: it put a vacancy (neutral, and +2) or a proton at each O, or a hydride beside each metal atom, relaxed, undid that and relaxed again, and kept any form that was over 0.04 eV lower with no O–O or metal–metal bond. A wider search can still find lower ones. A sputtered or ALD film isn't made so, and its structure may differ.", "known_errors": {"levels": "At 30 sites of ten such defects in three compositions, r²SCAN's search was repeated with up to twice the starts and other random shakes. Of their 55 forms, 51 kept their energy within 0.05 eV. The other four differed by 0.3 to 0.5 eV (20 to 35% of r²SCAN's mean gap), two each way, so a search can miss a lower form. In cells four times as large, relaxed again in r²SCAN at the lower cutoff and with no new search, 55 formation energies moved by 0.13 eV, and 39 levels by 0.12 (root mean squares; both about 9% of that gap). Those of charged added O, of two holes and of two trapped electrons moved by up to 0.5. One lone hole spread further there. At the same structures, 16 r²SCAN levels differed in VASP by 0.04 eV, and 47 formation energies by 0.08 (root mean squares; 3 and 6% of that gap). From each method's conduction edge, 27 two-electron levels of added O, and of N, F or Cl in an O's place, lay on average 0.60 eV higher in r²SCAN than in the RPA with G₀W₀'s edge, and 0.42 higher in HSE06 (20 and 14% of G₀W₀'s gap). DD-PBE0's and HISS's differed from the RPA's by 2 and 4% of it (root mean squares)."}, "lab_check": {"levels": "No energy or level of this defect in an amorphous film was compared with a measurement, so those and their trends with composition are unchecked. We found no sound measured energy of a peroxide of In, Ga or Zn. In crystals, the enthalpies of making Li₂O₂, SrO₂ and BaO₂ from their metals' oxides and O₂ were compared with measured ones, at 298 K and with r²SCAN's harmonic modes. HSE06's were too high by 0.29 eV for each added O (a root mean square; 49% of their size), which misses our bar of 0.2 eV, DD-PBE0's by 49%, HISS's by 41% and r²SCAN's by 27%. HSE06's changes between metals were off by 17% of the measured changes, within our bar of 50%. In crystalline β-Ga₂O₃ a spin resonance is put down to a hole that traps itself on one O, though that is disputed. r²SCAN's search found none there, which is a miss. HSE06's direct relaxation was added after that, and so doesn't count, but traps one, with its level 0.14 eV (3% of the gap) over the valence edge. HSE06's gap of amorphous InGaZnO₄ is 21% under measured ones, and DD-PBE0's and HISS's are 8 to 9% over."}, "density_g/cm³": 5.84, "sites": "8 in 8 cells, each an O that was chosen for having the largest share of its cell's highest filled level in r²SCAN", "mean_gap_eV": {"r²SCAN": 1.37, "HSE06": 2.49, "DD-PBE0": 3.43, "HISS": 3.39, "HSE06, relaxed": 2.54}, "sites_with_a_form_from_r²SCAN's_search,_by_charge": {"+2": 8, "+1": 7}, "the level (+2/0) from the conduction edge, in eV": {"sites": 8, "mean": {"r²SCAN": -1.5, "HSE06": -1.69, "DD-PBE0": -2.1, "HISS": -2.15, "HSE06, relaxed": -1.71}, "standard_deviation": {"r²SCAN": 0.18, "HSE06": 0.17, "DD-PBE0": 0.17, "HISS": 0.17, "HSE06, relaxed": 0.17}, "least": {"r²SCAN": -1.75, "HSE06": -1.93, "DD-PBE0": -2.34, "HISS": -2.38, "HSE06, relaxed": -1.95}, "most": {"r²SCAN": -1.34, "HSE06": -1.52, "DD-PBE0": -1.93, "HISS": -1.94, "HSE06, relaxed": -1.56}}, "the level (+2/+1) from the conduction edge, in eV": {"sites": 8, "mean": {"HSE06, relaxed": -1.4}, "standard_deviation": {"HSE06, relaxed": 0.21}, "least": {"HSE06, relaxed": -1.63}, "most": {"HSE06, relaxed": -1.14}}, "the level (+1/0) from the conduction edge, in eV": {"sites": 8, "mean": {"HSE06, relaxed": -2.02}, "standard_deviation": {"HSE06, relaxed": 0.2}, "least": {"HSE06, relaxed": -2.27}, "most": {"HSE06, relaxed": -1.76}}, "the level (+2/0) over the valence edge, in eV": {"sites": 8, "mean": {"r²SCAN": -0.13, "HSE06": 0.8, "DD-PBE0": 1.33, "HISS": 1.24, "HSE06, relaxed": 0.83}, "standard_deviation": {"r²SCAN": 0.16, "HSE06": 0.17, "DD-PBE0": 0.17, "HISS": 0.19, "HSE06, relaxed": 0.16}, "least": {"r²SCAN": -0.4, "HSE06": 0.51, "DD-PBE0": 1.03, "HISS": 0.93, "HSE06, relaxed": 0.55}, "most": {"r²SCAN": 0.07, "HSE06": 0.99, "DD-PBE0": 1.53, "HISS": 1.45, "HSE06, relaxed": 1.03}}, "the level (+2/+1) over the valence edge, in eV": {"sites": 8, "mean": {"HSE06, relaxed": 1.14}, "standard_deviation": {"HSE06, relaxed": 0.23}, "least": {"HSE06, relaxed": 0.84}, "most": {"HSE06, relaxed": 1.49}}, "the level (+1/0) over the valence edge, in eV": {"sites": 8, "mean": {"HSE06, relaxed": 0.52}, "standard_deviation": {"HSE06, relaxed": 0.16}, "least": {"HSE06, relaxed": 0.25}, "most": {"HSE06, relaxed": 0.75}}, "the correlation energy U, which is the second electron's level less the first's, in eV": {"sites": 8, "mean": {"HSE06, relaxed": -0.62}, "standard_deviation": {"HSE06, relaxed": 0.21}, "least": {"HSE06, relaxed": -0.93}, "most": {"HSE06, relaxed": -0.25}}, "the formation energy at charge +2, in eV": {"sites": 8, "mean": {"r²SCAN": 3.0, "HSE06": 3.37, "DD-PBE0": 4.2, "HISS": 4.3, "HSE06, relaxed": 3.42}, "standard_deviation": {"r²SCAN": 0.35, "HSE06": 0.34, "DD-PBE0": 0.34, "HISS": 0.34, "HSE06, relaxed": 0.35}, "least": {"r²SCAN": 2.68, "HSE06": 3.05, "DD-PBE0": 3.86, "HISS": 3.88, "HSE06, relaxed": 3.11}, "most": {"r²SCAN": 3.5, "HSE06": 3.86, "DD-PBE0": 4.67, "HISS": 4.76, "HSE06, relaxed": 3.9}}, "the formation energy at charge +1, in eV": {"sites": 8, "mean": {"HSE06, relaxed": 2.02}, "standard_deviation": {"HSE06, relaxed": 0.2}, "least": {"HSE06, relaxed": 1.76}, "most": {"HSE06, relaxed": 2.27}}}